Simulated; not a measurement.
{"formula": "FrVTeO6", "space_group": "Imma", "property": "refractive index and optical absorption", "method": {"name": "r²SCAN by independent particles, moved to HSE06's gap, without excitons, local fields, phonons or spin–orbit coupling", "program": "dft", "known_error": "In our tests on 54 crystals with direct gaps over 1.2 eV, it missed the refractive index measured below the gap by 3% on average, while Abbe numbers were about a quarter too high, and absorption near the edge was often only half the measured."}, "notes": ["If p, d or f levels of Te form a band edge, spin–orbit coupling mixes them, which can brighten a weak or forbidden transition, though not one that parity forbids, and can shrink the spread between polarisations.", "The onsets share the error of HSE06's gap. In our tests on 25 oxides of early transition metals to which it gave 2 to 4 eV, HSE06 missed the measured gap, mostly an edge of absorption, by 0.4 eV on average, and was usually too wide.", "Coordinates of k are in the reciprocal axes of the conventional cell.", "The remaining notes are on the crystal's structure and ground state.", "Nearly all the compounds of Fr from which the hull is built are copies of like elements' compounds, so a missing competing phase is likelier than usual.", "The gap in r²SCAN is typically 20 to 30% too narrow, by our tests."], "values": {"refractive_index_at_long_wavelengths": 2.34, "electronic_permittivity": 5.48, "refractive_index_at_589_nm": 2.55, "refractive_index_at_589_nm_by_polarisation": {"along a": 2.81, "along b": 2.36, "along c": 2.46}, "birefringence_at_long_wavelengths": 0.315, "birefringence_at_589_nm": 0.454, "abbe_number": 6.8, "onset_of_direct_absorption_at_1_per_μm_eV": 2.97, "onset_above_band_gap_eV": 0.12, "onset_of_direct_absorption_at_10_per_μm_eV": 3.15, "direct_absorption_at_589_nm_per_μm": 0, "efficiency_of_an_ideal_solar_cell_0.5_μm_thick_by_direct_absorption_percent": 5.0}, "structure": {"cell": {"a": 7.034, "b": 7.194, "c": 10.063}, "sites": [["Fr", "4e", 0, 0.25, 0.6156], ["V", "4c", 0.25, 0.25, 0.25], ["Te", "4a", 0, 0, 0], ["O", "4e", 0, 0.25, 0.2992], ["O", "4e", 0, 0.25, 0.924], ["O", "16j", 0.1953, 0.064, 0.1234]], "relaxed_in": "r²SCAN", "starting_structure": "a guess, made by putting other elements into another crystal's structure, with its cell estimated from like compounds, by learned potentials and a fit to DFT's volumes"}, "ground_state": {"method": "r²SCAN", "program": "dft", "energy_above_hull_meV_per_atom": 0, "magnetic_order": "none"}, "notes_on_the_results": {"notes": ["Every transition is moved up by 0.94 eV, which makes the least direct gap 2.88 eV, as in HSE06. The band gap in HSE06 is 2.85 eV, and without phonons nothing is absorbed between the two.", "The transition across r²SCAN's least direct gap, at the zone-boundary point k = (0, 0, 1), is weak: its Kane energy 2|p|²/m is 0.26 eV, as a mean over polarisations (0.00 along a, 0.79 along b and 0.00 along c). The first transition at that point whose mean Kane energy is 1 eV or more lies 0.94 eV higher.", "Some polarisation reaches 1 per μm at 2.91 eV, and at 3.10 eV all of them do, a spread of 0.19 eV. By axis, it is first reached at 3.10 eV along a, 2.91 eV along b and 2.98 eV along c.", "Up to 10 eV, the mean ε₂, smoothed by 0.1 eV, has peaks of 12 at 3.6 eV, 2.9 at 5.6 eV and 2.7 at 8.3 eV.", "Sunlight (AM1.5G) offers 2.7 mA/cm² above the band gap of 2.85 eV, of which a film 500 nm thick on a mirror, with no reflection at its front, absorbs 2.1. With only the radiative loss of a perfect absorber with that gap, a film's efficiency would be 5.0%."]}, "run_times": {"this_property": ["HSE06 single point with band energies (18 atoms, 48 k-points, bands at 5 k-points): 27 s on 32 vCPUs (Intel Xeon).", "r²SCAN single point with independent-particle optics, 2 runs (18 atoms, 4×4×4 k-mesh): 19 s (1 k-point for the optics, 37 empty bands) and 6.2 min (65 empty bands, k·p interpolation between the k-points) on 4 vCPUs (Intel Xeon).", "Together these used 40 vCPU-minutes."]}}